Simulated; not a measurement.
{"formula": "Li2CuF6", "space_group": "Pnnm", "property": "refractive index and optical absorption", "method": {"name": "r²SCAN by independent particles, moved to HSE06's gap, without excitons, local fields, phonons or spin–orbit coupling", "program": "dft", "known_error": "We have no test on magnets, and in our tests on 54 other crystals with direct gaps over 1.2 eV, it missed the refractive index measured below the gap by 3% on average."}, "notes": ["HSE06 can hold up moments and open a false gap in a compound of more than divalent copper that is really a metal.", "The onsets share the error of HSE06's gap. In our tests on 44 magnetic insulators of 3d metals, HSE06 missed the measured gap, mostly an edge of absorption, by 0.7 eV on average, and was usually too wide.", "The remaining notes are on the crystal's structure and ground state.", "r²SCAN can choose the wrong magnetic order, or give one to a crystal that really has none."], "caution": "Some of these results are doubtful; see the notes after them.", "structure": {"cell": {"a": 4.703, "b": 4.889, "c": 8.344}, "sites": [["Li", "4e", 0, 0, 0.2073], ["Cu", "2c", 0, 0.5, 0], ["F", "4g", 0.2117, 0.2059, 0], ["F", "8h", 0.2166, 0.6671, 0.1582]], "relaxed_in": "r²SCAN", "starting_structure": "a calculated one from the Alexandria database"}, "values": {"refractive_index_at_long_wavelengths": 1.83, "electronic_permittivity": 3.34, "refractive_index_at_589_nm": 1.98, "refractive_index_at_589_nm_by_polarisation": {"along a": 1.89, "along b": 2.1, "along c": 1.95}, "birefringence_at_long_wavelengths": 0.15, "birefringence_at_589_nm": 0.217, "abbe_number": null, "onset_of_direct_absorption_at_1_per_μm_eV": 2.25, "onset_above_band_gap_eV": 0.08, "onset_of_direct_absorption_at_10_per_μm_eV": 3.05, "direct_absorption_at_589_nm_per_μm": 0, "efficiency_of_an_ideal_solar_cell_0.5_μm_thick_by_direct_absorption_percent": 7.5}, "ground_state": {"method": "r²SCAN", "program": "dft", "energy_above_hull_meV_per_atom": 24, "magnetic_order": "antiferromagnetic", "kind_of_order_is_decided_in_this_method": false}, "notes_on_the_results": {"notes": ["Every transition is moved up by 1.58 eV, which makes the least direct gap 2.19 eV, as in HSE06. The band gap in HSE06 is 2.17 eV, and without phonons nothing is absorbed between the two.", "The transition across r²SCAN's least direct gap is forbidden or nearly so: its Kane energy 2|p|²/m is under 0.01 eV. No transition at that point up to 3.0 eV higher has a mean Kane energy of 1 eV.", "Some polarisation reaches 1 per μm at 2.24 eV, but from 2.36 to 2.77 eV none does, and only at 2.84 eV do they all. By axis, it is first reached at 2.84 eV along a, 2.24 eV along b and 2.25 eV along c. In between, the strongest absorption falls back to 0.00 per μm, at 2.50 eV.", "Up to 9 eV, the mean ε₂, smoothed by 0.1 eV, has peaks of 5.1 at 4.0 eV, 4.5 at 5.5 eV and 5.1 at 6.2 eV.", "The mean index rises by 0.1417 from 656 to 486 nm, for an Abbe number of 6.9, which doesn't count, since the crystal absorbs at or near those wavelengths.", "Sunlight (AM1.5G) offers 11.1 mA/cm² above the band gap of 2.17 eV, of which a film 500 nm thick on a mirror, with no reflection at its front, absorbs 4.4. With only the radiative loss of a perfect absorber with that gap, a film's efficiency would be 7.5%. That is as uncertain as the absorption near the edge.", "The shift exceeds the gap that it corrects, so the strength of the absorption near the edge is uncertain. Where that absorption is strong, the index is uncertain too, even at long wavelengths. In a magnet one shift for all transitions is crude, and those within an ion's own shell, which colour many such crystals, are missing.", "The order of its spins splits polarisations that the given structure makes alike, so the spread of the onsets is unsure, and the birefringence may owe something to that order.", "A weaker band lies below the main absorption, and the onset at 1 per μm may be either's.", "The remaining notes are on the crystal's structure and ground state.", "The crystal's relaxation began in space group P2_1/c with 18 atoms in the primitive cell, and ended within 0.03 Å of the higher symmetry of space group Pnnm.", "The magnetic order is undecided, since the lowest states are too close to rank with confidence.", "Without a U, the gap in r²SCAN of a compound with moments on an open d shell can be several times too narrow."]}, "run_times": {"this_property": ["HSE06 single point with band energies (36 atoms, 3×3×3 k-mesh, bands at 7 k-points, spin-polarised): 59 s on 16 vCPUs (AMD EPYC).", "r²SCAN single point with independent-particle optics (36 atoms, 96 k-points, 48-point k-mesh for the optics, 225 bands, k·p interpolation between the k-points, spin-polarised): 43 s on 16 vCPUs (AMD EPYC).", "r²SCAN single point with independent-particle optics (36 atoms, 96 k-points, 1 k-point for the optics, 44 empty bands, spin-polarised): 66 s on 16 vCPUs (Intel Xeon).", "Together these used 45 vCPU-minutes."]}}